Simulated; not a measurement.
{"formula": "AgSbO3", "space_group": "Fd-3m", "property": "elastic stiffness", "method": {"name": "r²SCAN, from the stresses under strains of about 1% with the atoms relaxed, at 0 K", "program": "dft", "known_error": "In our tests of r²SCAN on semiconductors and insulators without moments, the bulk modulus was typically 6% from the measured one (167 crystals), and the shear modulus 4%, mostly too high (57)."}, "notes": ["The constants are the independent ones, in Voigt's notation.", "The first three moduli are a polycrystal's, as Hill's means of Reuss's and Voigt's bounds, and they give the sound speeds and the Debye temperature. The hydrostatic bulk modulus is a single crystal's, in the limit of zero pressure. The minimum conductivity is Cahill's estimate of what vibrations alone would carry in the same solid fully disordered, at high temperature, and isn't the crystal's.", "An elastically stable crystal can still have unstable vibrations.", "The values leave out spin–orbit coupling.", "The remaining notes are on the crystal's structure and ground state.", "r²SCAN puts Cu's and Ag's filled d levels too high, so such a compound's gap is typically 0.8 to 1.5 eV too narrow, and can close.", "With spin–orbit coupling a gap in r²SCAN is usually too narrow, so it needn't be nearer the real one than the gap without."], "values": {"bulk_modulus_GPa": 149, "shear_modulus_GPa": 74.5, "young_modulus_GPa": 192, "poisson_ratio": 0.29, "elastically_stable": true, "elastic_constants_GPa": {"C11": 233, "C12": 107, "C44": 83.1}, "density_g_per_cm3": 6.78, "hydrostatic_bulk_modulus_GPa": 149, "bulk_modulus_bounds_GPa": [149, 149], "shear_modulus_bounds_GPa": [73.8, 75.2], "universal_anisotropy_index": 0.09, "bulk_over_shear_modulus": 2.0, "young_moduli_along_x_y_z_GPa": [166, 166, 166], "linear_compressibilities_along_x_y_z_per_TPa": [2.24, 2.24, 2.24], "longitudinal_sound_speed_km_per_s": 6.05, "transverse_sound_speed_km_per_s": 3.32, "mean_sound_speed_km_per_s": 3.7, "debye_temperature_K": 461, "minimum_lattice_thermal_conductivity_W_per_m_K": 1.2}, "structure": {"origin_choice": 2, "cell": {"a": 10.285}, "sites": [["Ag", "16c", 0, 0, 0], ["Sb", "16d", 0.5, 0.5, 0.5], ["O", "48f", 0.4257, 0.125, 0.125]], "relaxed_in": "r²SCAN", "starting_structure": "a measured one from the Crystallography Open Database"}, "ground_state": {"method": "r²SCAN", "program": "dft", "energy_above_hull_meV_per_atom": 0, "magnetic_order": "none"}, "run_times": {"this_property": ["r²SCAN relaxation in a fixed cell for the elastic constants (20 atoms, 6×6×6 k-mesh, 3 steps): 4 s on one H100 GPU.", "r²SCAN relaxation in a fixed cell for the elastic constants (20 atoms, 6×6×6 k-mesh, 3 steps): 13 s on 16 vCPUs (AMD EPYC).", "Together these used 3.5 vCPU-minutes and 4 s of an H100."]}}